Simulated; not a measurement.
{"formula": "Tl2SnI4", "space_group": "Cmmm", "property": "Mössbauer parameters", "of": {"nucleus": "119Sn"}, "method": {"name": "r²SCAN+rVV10", "program": "dft", "known_error": "In our tests its isomer shifts missed 27 measured ones by 0.12 mm/s on average, and its splittings were typically a quarter off, and too large for tin(II)."}, "notes": ["The parameters are for atoms at rest. Velocities are for the γ ray of 23.87 keV. The splitting has the sign of eQVzz, for the excited level's tabulated quadrupole moment Q of −132 mb (Stone, IAEA, INDC(NDS)-0833, 2021).", "The isomer shift is against CaSnO₃ or SnO₂, from the density at the nucleus by a straight line that is fitted to the measured shifts of 27 sites. How well it ranks similar crystals hasn't been tested.", "Spin–orbit coupling is left out, which can move the gradients at and beside Tl, Sn and I. In our tests it moved some heavy elements' by next to nothing, and Bi's in Bi₂Se₃ by over half.", "The remaining notes are on the crystal's structure and ground state.", "Without spin–orbit coupling, the gap in r²SCAN+rVV10 of a halide of Tl or Pb is typically about 10% too narrow.", "With spin–orbit coupling a gap in r²SCAN+rVV10 is usually too narrow, so it needn't be nearer the real one than the gap without."], "values": {"sites": {"Sn": {"isomer_shift_mm_per_s": 4.07, "quadrupole_splitting_mm_per_s": -0.06, "Vzz_1e21_V_per_m2": 0.7, "asymmetry": 0.08, "Vzz_axis": "along a"}}}, "structure": {"cell": {"a": 10.121, "b": 13.722, "c": 4.631}, "sites": [["Tl", "4e", 0.25, 0.25, 0], ["Sn", "2c", 0.5, 0, 0.5], ["I", "4g", 0.2791, 0, 0], ["I", "4j", 0, 0.2661, 0.5]], "relaxed_in": "r²SCAN+rVV10", "starting_structure": "a calculated one from the Alexandria database"}, "ground_state": {"method": "r²SCAN+rVV10", "program": "dft", "energy_above_hull_meV_per_atom": 50, "magnetic_order": "none"}, "notes_on_the_results": {"notes": ["By Löwdin's projections, Sn's valence shell holds 1.98 s and 1.62 p electrons, of which the p orbital along the axis of Vzz holds 0.53 electrons, and the two across it 0.54 each on average. These counts move charge from anions to cations, so they compare only between sites with like neighbours, and to about 0.03 electron. In our tests an imbalance of under 0.2 electron followed the gradient poorly. In a few test crystals an s electron was worth about +3.6 mm/s of shift, and a p electron −0.4."]}, "run_times": {"this_property": ["r²SCAN+rVV10 single point with electric field gradients (7 atoms, 120 k-points): 33 s on 4 vCPUs (Intel Xeon).", "r²SCAN+rVV10 single point (7 atoms, 120 k-points): 48 s on 4 vCPUs (Intel Xeon).", "Together these used 5.4 vCPU-minutes."]}}